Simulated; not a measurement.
{"formula": "Cd4SeS3", "space_group": "R3m", "property": "point defect", "of": {"defect": "Se on Cd's site", "site": ["Cd", "3a", 0, 0, 0.4964]}, "method": {"name": "HSE06 supercell at one k-point, with the atoms held where r²SCAN+rVV10 left them after a search in PBEsol, and corrected for its size", "program": "VASP 6.6.1, with our DFT code for the band gap and the permittivities, and pydefect 0.10.1 for the correction", "known_error": "This sort of defect wasn't checked systematically, but donors' levels deeper than 0.1 eV were 0.3 eV from measured ones on average, and anion vacancies' 0.5 eV."}, "notes": ["Charges from +4 to −2 were calculated, in a supercell of 56 atoms whose images lie 11.1 Å apart. There, at one mean-value k-point, away from Γ, VASP relaxed 27 defect structures with PBEsol, and then, with r²SCAN+rVV10, the best at each charge that the defect held. A relaxation stops, often at its first step in the second functional, once it is predicted to gain under 4 meV more in the first or 8 meV in the second, and that gain is counted. One that runs out of steps may have up to 50 meV left. The size correction (after Kumagai and Oba) uses a static permittivity of 9.2. Of three sites it is on the one that is lowest at a charge of +4, by 0.38 and 0.43 eV in PBEsol. Its other charges were started only there, and on another site its levels may differ. Of the four sites that Cd has, only three were calculated.", "The remaining notes are on the crystal's structure and ground state.", "The gap in r²SCAN+rVV10 is typically 20 to 30% too narrow, by our tests."], "caution": "Some of these results are doubtful; see the notes after them.", "structure": {"cell": {"a": 4.179, "c": 40.993}, "sites": [["Cd", "3a", 0, 0, 0], ["Cd", "3a", 0, 0, 0.2447], ["Cd", "3a", 0, 0, 0.4964], ["Cd", "3a", 0, 0, 0.7481], ["Se", "3a", 0, 0, 0.3091], ["S", "3a", 0, 0, 0.0617], ["S", "3a", 0, 0, 0.5582], ["S", "3a", 0, 0, 0.8099]], "relaxed_in": "r²SCAN+rVV10", "starting_structure": "a calculated one from the Alexandria database"}, "values": {"host_band_gap_eV": 1.71, "stable_charges": [2, 1, 0, -1], "further_charges_may_be_stable": true, "transition_levels": [{"charges": "+2/+1", "above_valence_band_eV": 0.02, "below_conduction_band_eV": 1.69}, {"charges": "+1/0", "above_valence_band_eV": 0.35, "below_conduction_band_eV": 1.37}, {"charges": "0/-1", "above_valence_band_eV": 1.7, "below_conduction_band_eV": 0.01}]}, "ground_state": {"method": "r²SCAN+rVV10", "program": "our DFT code", "energy_above_hull_meV_per_atom": 7, "magnetic_order": "none"}, "notes_on_the_results": {"notes": ["VASP then ran HSE06 on five of the defect's structures and on the perfect cell, with the atoms held. Those are the states that were stable in r²SCAN or might become so, and the hybrid hasn't tested any other charge. The valence-band top is the perfect cell's highest level, moved by r²SCAN's step from its k-point to the true top, and the gap of 1.7 eV is HSE06's by our DFT code.", "As the Fermi level rises through the gap, the defect's charge seems to go from +2 to +1, then 0, then −1. (+2/+1) lies 0.02 eV above the valence-band top and 1.69 eV below the conduction-band bottom. (+1/0) lies 0.35 eV above the valence-band top and 1.37 eV below the conduction-band bottom. (0/−1) lies 1.70 eV above the valence-band top and 0.01 eV below the conduction-band bottom.", "Counting from the valence-band top, the study from r²SCAN+rVV10's energies, in the same gap, has (+1/0) at 0.37 eV; (0/−1) at 1.55 eV.", "At a charge of +2, it has 4 S at 2.31 to 2.53 Å, where Cd had 4 S at 2.54 Å. At a charge of +1, with one unpaired electron and 76% of the atoms' spin on one Se and one S, it has 3 S at 2.34 to 2.49 Å, where Cd had 4 S at 2.54 Å (of which 1 S is now 3.04 Å away), and lies 0.5 Å off the site. At a charge of 0, it has 3 S at 2.41 to 2.49 Å, where Cd had 4 S at 2.54 Å (of which 1 S is now 3.38 Å away), and lies 0.9 Å off the site. At a charge of −1, with one unpaired electron and 68% of the atoms' spin on one Se, it has 2 S at 2.38 to 2.60 Å, where Cd had 4 S at 2.54 Å (of which 2 S are now 3.02 to 3.39 Å away), and lies 1.2 Å off the site.", "That near the valence-band top, and at so high a charge, (+2/+1) may not lie in the gap at all, given the error of the correction for the cell's size.", "Places off the site weren't searched at a charge of +4, and so small an ion may lie lower at one. Only the nearest neighbours are listed, so longer bonds may be left out.", "The study in r²SCAN has these doubts, which the hybrid hasn't tested. A separate search, for the crystal's doping limits, found this defect lower, with a formation energy at the valence-band top of 0.78 eV at a charge of +2 and 1.02 eV at +1, though perhaps on another site. So a stable charge or a level may be missing or wrong here.", "The level (0/−1) lies so near the conduction-band bottom that the charge −1 may not be stable.", "The remaining notes are on the crystal's structure and ground state.", "Another structure of this formula, one from Alexandria in space group Pmn2_1, lies 5 meV per atom below the crystal."]}, "run_times": {"this_property": ["Our DFT code, r²SCAN single point, 2 runs (8 atoms): 6 s (64 k-points) and 13 s (196 k-points) on 4 vCPUs (AMD EPYC).", "Our DFT code, r²SCAN single point with band energies, 3 runs (8 atoms): from 8 s (64 k-points, bands at 7 k-points) to 15 s (64 k-points, bands at 41 k-points) on 4 vCPUs (AMD EPYC), summing to 33 s.", "Our DFT code, HSE06 single point (8 atoms, 100 k-points): 40 s on 16 vCPUs (AMD EPYC).", "Our DFT code, r²SCAN DFPT Γ-point phonons, permittivity and Born charges with their ground state (8 atoms, 128 k-points, 432-point k-mesh for the density and further k-points of its own for the field's response): 83 s on 16 vCPUs (AMD EPYC).", "pydefect, finite-size charge corrections, 29 runs: 2 to 3 s each on 4 vCPUs, summing to 61 s.", "Its runs, timed or not, include those on the perfect crystal, and the semilocal search for the defect's structures."]}}